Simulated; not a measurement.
{"formula": "CaLaNS", "space_group": "R3m", "property": "orbital make-up of the electronic states", "method": {"name": "r²SCAN, with Löwdin's projections of the states", "program": "our DFT code", "known_error": "In our tests on 61 crystals, our DFT code and VASP agreed within 0.05 eV on a centre and 1 point on a share nine times in ten, but another choice of orbitals often changes a share by 10 to 60% of itself, and typically moves a centre by 0.1 eV, or by 0.3 for an early metal's d and 0.7 for a metal's p."}, "notes": ["Our DFT code projects the states on free atoms' orbitals, made orthogonal by Löwdin's method, and our own script averages over energy, so counts and shares are approximate.", "A shell's centre is the mean energy of the middle 80% of its filled states, over all its element's atoms, and its marks are the means around their 10% and 90% points. Its count includes its share of the bonds, so a formally empty shell has one too.", "What a shell has below the lowest energy that is counted, as in the 2s bands of N, O and F, is left out, so its count can be short.", "Energies are from the valence-band top, and states are counted down to −12 eV. A shell may have gaps between its marks, so its centre is a mean and needn't be a level. Weight in a distant band can pull a mark far out, and the centre too.", "The shares of the highest filled and the lowest empty state are means over any states that are degenerate with them. Those within 0.3 eV can differ, since a flatter band nearby can outweigh that state.", "The rest of the states lies in shells that aren't named, such as most elements' outer s, or in no orbital, as between the atoms. Most metals' empty p shells aren't projected on, so their neighbours' counts and shares take in part of that weight.", "The empty d shell of Ca is projected on for the shares, and not for the counts.", "The d shells of Ca and La are wide enough to take in part of the neighbours' states, so their weight in the filled states can be too high.", "The f shell of La is empty in the free atom, so its count is mixed in from other states, and its weight in the filled states depends much on the projection.", "r²SCAN puts the empty f levels of La too low, so their share of the lowest empty states can be too high.", "The remaining notes are on the crystal's structure and ground state.", "The gap in r²SCAN is typically 20 to 30% too narrow, by our tests."], "values": {"filled_shells": {"La 5d": {"electrons_per_atom": 1.8, "centre_eV": -2.11, "lower_mark_eV": -10.3, "upper_mark_eV": -0.3}, "La 4f": {"electrons_per_atom": 0.2, "centre_eV": -0.68, "lower_mark_eV": -5.0, "upper_mark_eV": -0.1}, "N 2p": {"electrons_per_atom": 4.2, "centre_eV": -0.48, "lower_mark_eV": -1.4, "upper_mark_eV": -0.1}, "S 3p": {"electrons_per_atom": 5.0, "centre_eV": -1.82, "lower_mark_eV": -2.7, "upper_mark_eV": -0.6}}, "shares_within_0.3_eV_of_the_valence_band_top_percent": {"N 2p": 66, "S 3p": 11, "La 5d": 7, "Ca 3d": 7, "La 4f": 3, "the rest": 6}, "shares_within_0.3_eV_of_the_conduction_band_bottom_percent": {"La 5d": 42, "Ca 3d": 36, "N 2p": 8, "La 4f": 7, "S 3p": 2, "the rest": 5}, "shares_of_the_highest_filled_state_percent": {"N 2p": 69, "S 3p": 10, "Ca 3d": 7, "La 5d": 4, "La 4f": 3, "the rest": 6}, "shares_of_the_lowest_empty_state_percent": {"La 5d": 39, "Ca 3d": 38, "N 2p": 9, "La 4f": 6, "S 3p": 1, "the rest": 6}}, "structure": {"cell": {"a": 3.855, "c": 19.351}, "sites": [["Ca", "3a", 0, 0, 0], ["La", "3a", 0, 0, 0.4754], ["N", "3a", 0, 0, 0.7494], ["S", "3a", 0, 0, 0.2471]], "relaxed_in": "r²SCAN", "starting_structure": "a calculated one from the Alexandria database"}, "ground_state": {"method": "r²SCAN", "program": "our DFT code", "energy_above_hull_meV_per_atom": 65, "magnetic_order": "none"}, "run_times": {"this_property": ["Our DFT code, r²SCAN single point with density of states, 2 runs (4 atoms, 8×8×8 k-mesh, 17×17×17 k-mesh for the density of states): 37 to 39 s each on 4 vCPUs (AMD EPYC).", "Of these, the runs added for the analysis of the shells (methods run: r²SCAN) used 2.5 vCPU-minutes.", "Of these, the runs added for the analysis of the band edges (methods run: r²SCAN) used 2.6 vCPU-minutes.", "A calculation may also rest on runs that weren't added for it."]}}